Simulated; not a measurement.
{"formula": "Ti4CuGa5", "space_group": "P4/m", "property": "electric field gradients and quadrupole couplings", "method": {"name": "r²SCAN", "program": "dft", "known_error": "In our tests on 74 crystals, 83 quadrupole couplings of various elements lay typically 10% from the measured ones, and within 25% four times in five, though small ones can be far off."}, "notes": ["The gradients are for atoms at rest. Vzz is the tensor's principal value of largest size. A coupling is the size of eQVzz/h, for the isotope's tabulated quadrupole moment Q (Stone, IAEA, INDC(NDS)-0833, 2021). A site's number counts its element's sites in the structure's order."], "caution": "Some of these results are doubtful; see the notes after them.", "values": {"sites": {"Ti": {"Vzz_1e21_V_per_m2": 3.16, "asymmetry": 0.97, "isotope": "49Ti", "quadrupole_coupling_size_MHz": 18.9, "highest_NQR_line_MHz": 3.64}, "Cu": {"Vzz_1e21_V_per_m2": 1.89, "asymmetry": 0.0, "Vzz_axis": "along c", "isotope": "63Cu", "quadrupole_coupling_size_MHz": 10.0, "highest_NQR_line_MHz": 5.01}, "Ga1": {"Vzz_1e21_V_per_m2": -8.47, "asymmetry": 0.0, "isotope": "69Ga", "quadrupole_coupling_size_MHz": 35.0, "highest_NQR_line_MHz": 17.5}, "Ga2": {"Vzz_1e21_V_per_m2": -6.98, "asymmetry": 0.96, "isotope": "69Ga", "quadrupole_coupling_size_MHz": 28.9, "highest_NQR_line_MHz": 16.5}}}, "structure": {"cell": {"a": 6.222, "c": 3.893}, "sites": [["Ti", "4j", 0.1964, 0.3845, 0], ["Cu", "1a", 0, 0, 0], ["Ga", "1d", 0.5, 0.5, 0.5], ["Ga", "4k", 0.0975, 0.7016, 0.5]], "relaxed_in": "r²SCAN", "starting_structure": "a calculated one, made by putting other elements into a structure from the Materials Project or the Crystallography Open Database and relaxing it with the learned potential PET-OMat"}, "ground_state": {"method": "r²SCAN", "program": "dft", "energy_above_hull_meV_per_atom": 25, "magnetic_order": "none"}, "notes_on_the_results": {"notes": ["By Löwdin's projections, Cu's d orbitals hold 9.69 electrons, and dxy + dx²−y² − (dxz + dyz)/2 − dz² is −0.01, with z along the axis of Vzz. These counts move charge from anions to cations, so they compare only between sites with like neighbours, and to about 0.03 electron. A positive imbalance makes Vzz more positive, but uneven p orbitals, which aren't counted, often outweigh it.", "At Ti, Ga1 and Ga2, a coarser mesh of k-points may change the gradient by up to a quarter, or by 0.04 × 10²¹ V/m² where it is small.", "Where the asymmetry is near 1, Vzz's sign and axis say little."]}, "run_times": {"this_property": ["r²SCAN single point with electric field gradients, 2 runs (10 atoms): 16 s (1,200 k-points) and 29 s (2,600 k-points) on 16 vCPUs.", "r²SCAN single point (10 atoms, 576 k-points): 30 s on 4 vCPUs (AMD EPYC).", "Together these used 14 vCPU-minutes."]}}